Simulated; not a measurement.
{"formula": "InI", "space_group": "Cmcm", "property": "relaxed structure and ground state", "method": {"name": "BLYP", "program": "dft", "in_general": "The crystal is relaxed with density functional theory in a plane-wave PAW code, using BLYP, a GGA functional, with spin. DFT starts from a learned potential's guess (PET-MAD or PET-OMat) where that lies near the starting structure, and from the starting structure too where the guess goes far. A few collinear magnetic orders are tried wherever a moment survives, and the relaxation keeps the starting symmetry unless such an order lowers it. All this is at 0 K, for perfectly ordered crystals, without zero-point energy, spin–orbit coupling, a Hubbard U or long-range dispersion forces.", "caveats": ["Spin–orbit coupling, which is left out, may narrow this gap. In our tests on 207 iodides, pooled over methods from PBE and r²SCAN to hybrids and G₀W₀, it took 0.2 eV off the gap in the median, and up to 0.5."]}, "structure": {"cell": {"a": 5.161, "b": 22.793, "c": 5.162}, "sites": [["In", "4c", 0, 0.1754, 0.25], ["I", "4c", 0, 0.3211, 0.25]], "relaxed_in": "BLYP", "starting_structure": "a measured one from the Crystallography Open Database", "before_relaxation": {"space_group": "Cmcm", "cell": {"a": 4.763, "b": 12.781, "c": 4.909}, "sites": [["In", "4c", 0, 0.1014, 0.25], ["I", "4c", 0, 0.3557, 0.25]]}}, "values": {"volume_Å3_per_atom": 75.9, "density_g_per_cm3": 2.64, "formation_energy_eV_per_atom": -0.648, "band_gap_eV": 2.4, "least_direct_gap_eV": 2.4, "magnetic_order": "none"}, "measured": ["The calculation began from the structure of COD 1541230 (Meyer and Staffel, Zeitschrift für anorganische und allgemeine Chemie 574, 114, 1989)."], "notes_on_the_results": {"notes": ["Relaxed InI: space group Cmcm, 4 atoms in the primitive cell, 75.90 Å³ per atom, 2.64 g/cm³", "Neighbours: In has 5 I (1 at 3.32 and 4 at 3.65 Å) [InI₅ square pyramid]. I has 5 In (1 at 3.32 and 4 at 3.65 Å).", "The strongest bonds, judged by their lengths, form layers.", "DFT ends in this structure from a learned potential's guess, which lay near the starting structure.", "Formation energy: −0.648 eV per atom, from tetragonal In (space group I4/mmm) and solid I₂ (space group Cmce).", "Magnetism: no moments survive from a start with parallel spins.", "Band gap (BLYP): 2.40 eV, direct, at a point near k = (0.47, 0.04, 0). The valence bands are as high at a point near k = (0, 0.83, 0.47), to within 0.01 eV. Spin–orbit coupling, which is left out, may narrow this gap. In our tests on 207 iodides, pooled over methods from PBE and r²SCAN to hybrids and G₀W₀, it took 0.2 eV off the gap in the median, and up to 0.5. Here k is in the reciprocal axes of the conventional cell."]}, "run_times": {"this_calculation": ["BLYP single point (4 atoms, 75 k-points, spin-polarised): 11 s on 4 vCPUs (Intel Xeon).", "BLYP relaxation, 3 runs (4 atoms): from 6 s (30 k-points, 2 steps) to 2.8 min (75 k-points, 30 steps) on 4 vCPUs (Intel Xeon), summing to 3.3 min.", "BLYP single point with band energies, 6 runs (4 atoms, 30 k-points): from 3 s (bands at 6 k-points) to 9 s (bands at 45 k-points) on 4 vCPUs (Intel Xeon), summing to 36 s.", "Together these used 16 vCPU-minutes."]}}